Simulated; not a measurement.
{"subject": "Diffusion of one Cr adatom on Ag(111)", "series": ["Adatoms on Ag(111), in which the adatom changes", "Cr adatoms on metals' close-packed faces, in which the substrate's metal changes"], "substrate": "The cell has Ag₆₄ and one adatom, in 11.53 × 11.53 Å at 60°, and is 22.6 Å high. It was cut from the fcc crystal (a = 4.077 Å in r²SCAN+rVV10), with close-packed rows along x, and its lowest 32 atoms are held. The clean slab was relaxed in each semilocal method, also from one random shake, which found nothing lower by over 0.02 eV. No other reconstruction was tried, whatever the real face does.", "method": {"r²SCAN+rVV10": "Plane-wave PAW in the DFT code, with a cutoff of 510 eV (the middle of a smooth one), 3 × 3 k-points centred on Γ, Gaussian smearing of 0.15 eV extrapolated to zero, and a dipole correction. Spin is collinear, with a free moment. Each site and saddle is converged to 0.03 eV/Å on DFT's own forces, and each saddle's DFT curvature along its path is negative or nearly zero, unless a doubt says otherwise. Forces had an SCF tolerance of 1e-6 eV an atom, which is looser than the default. Each energy had the default, and the program's search for lower electronic states.", "PBEsol": "Converged in the same way at its own lattice constant (-0.6%), with a cutoff of 420 eV. Its points began at r²SCAN+rVV10's, and it had no search of its own for other sites or paths.", "RPBE": "Converged in the same way at its own lattice constant (+3.3%), with a cutoff of 420 eV. Its points began at r²SCAN+rVV10's, and it had no search of its own for other sites or paths.", "search": "The learned potential PET-OMat-S v1.0.0, corrected to this case's 9 r²SCAN+rVV10 points, proposed the structures. From 6 unlike places it found 2 sites and traced 1 path between sites, and 4 exchanges with one surface atom, of which DFT followed the lowest if it came within about 0.6 eV of the hops. Every energy here is DFT's, but which sites a saddle joins, and the stability of each point in other directions, rest on that corrected potential. An exchange that DFT didn't follow can still end far below the adatom's lowest site.", "left_out": "The energies have no zero-point or thermal part, and no spin–orbit coupling. The cell is neutral, and the surface has no defects but those named."}, "known_errors": ["Against 87 measured barriers on flat faces, mostly of metals, r²SCAN+rVV10's median error is 26% (0.08 eV), more often too high than too low, which misses our mark of 20%. Between cases that share an adatom or a substrate and differ by over 0.1 eV, it has the right order in 169 of 186 pairs, with a mean error of 47% of the mean difference. The measurements have errors too, and those of different laboratories sometimes differ severalfold. On the 67 that all three have, the median errors are 25% in r²SCAN+rVV10, 26% in PBEsol and 19% in RPBE.", "Against 26 measured adsorption energies of metal atoms, nearly all on metals, r²SCAN+rVV10's median error is 26% (0.53 eV; always guessing the measured median gives 15%), and it binds too strongly in 21. That misses our mark of 10%.", "A harder search from other starts, begun on another potential, was made for 24 random cases of this sort. It changed none of 31 barriers by over 0.03 eV, and 2 more had a value in only one of the searches. Rearranged structures are only met by chance, and it met one over 0.1 eV below the usual search's lowest in 1 of those cases. In one its lowest site was 1.6 eV (20%) higher.", "In 15 random cases on flat metals, two more layers with a finer k-mesh and more vacuum changed barriers by a mean of 0.01 eV (2% of their mean size) and at most 0.03 eV, and adsorption energies by a mean of 0.04 eV (1% or less of their mean size) and at most 0.14 eV. In 1 case the larger cell gave no barrier. In one more the two cells' lowest sites were unlike structures, 2.8 eV apart.", "In 11 random cases on flat metals, a wider cell changed barriers by a mean of 0.01 eV (3% of their mean size) and at most 0.07 eV, and adsorption energies by a mean of 0.04 eV (1% of their mean size) and at most 0.11 eV. In one more the two cells' lowest sites were unlike structures, 1.1 eV apart."], "meanings": "An adsorption energy is from the clean slab and the free atom, and is negative where the atom binds. A barrier for hopping is the highest saddle on the lowest route that was found from the adatom's lowest site to a copy of it, less that site's energy. A structure counts as rearranged, and not as a site, if an atom of the slab has left its place, or if the adatom lies over 2 Å below where it would touch the slab from above (by covalent radii).", "energies_eV": {"barrier for hopping, in the easiest direction": {"r²SCAN+rVV10": 0.042, "PBEsol": 0.046, "RPBE": 0.035}, "adsorption energy": {"r²SCAN+rVV10": -1.93, "PBEsol": -2.131, "RPBE": -1.461}}, "agreement_between_methods": ["The barrier for hopping spans 0.011 eV among these 3 methods, or 27% of their mean size.", "The adsorption energy spans 0.670 eV among these 3 methods, or 36% of their mean size.", "They agree on the sign of each energy that more than one of them gives."], "rates_per_second": {"about": "At 25, 100, 250 and 400 °C, for crossing one copy of that saddle from the site that its barrier counts from, by transition-state theory with no tunnelling or recrossing. Every method takes r²SCAN+rVV10's prefactors, which treat the adatom alone, on a held slab, as a quantum harmonic oscillator. The prefactors haven't been checked against measurements, and an error of 0.1 eV in a barrier changes a rate 49-fold at 25 °C and 5.6-fold at 400 °C.", "hopping, in the easiest direction": {"prefactor": "1.6e12, 1.6e12, 1.6e12, 1.6e12 (from vibrations of 2.2, 2.2 and 4.7 THz at the site, and 2.9 and 4.8 THz across the saddle)", "note": "The barrier is under 3 kT from 25 °C in r²SCAN+rVV10, PBEsol and RPBE. The motion is then no longer by separate hops, and the rate is only a scale.", "r²SCAN+rVV10": "3.2e11, 4.4e11, 6.4e11, 7.8e11", "PBEsol": "2.7e11, 3.9e11, 5.8e11, 7.3e11", "RPBE": "4.1e11, 5.4e11, 7.4e11, 8.8e11", "fastest_over_slowest": "1.5, 1.4, 1.3, 1.2"}}, "routes_in_r²SCAN+rVV10": {"barrier for hopping, in the easiest direction": "Routes of this height span the whole plane. On the corrected potential one of them has 2 moves, of 1.7 and 1.7 Å, and advances by (1.4, -2.5) Å."}, "sites_and_saddles_in_r²SCAN+rVV10": {"lowest site": {"place": "an fcc hollow (above no atom of the second layer)", "nearest_neighbours_A": "3 Ag at 2.73", "height_over_the_clean_slab's_outermost_atom_A": 2.1, "most_displaced_atom_of_the_slab": "Ag, by 0.05 Å", "adatom's_Bader_charge_e": 0.48, "adatom's_Hirshfeld_moment_muB": 4.8, "cell's_moment_muB": 5.13, "change_in_the_work_function_eV": -0.59, "atoms_around_the_adatom_A": "Cr 0.00 0.00 0.00; Ag -1.47 -0.85 -2.14; Ag 0.00 1.70 -2.13; Ag 1.47 -0.85 -2.13; Ag -2.87 1.66 -2.09; Ag 0.00 -3.32 -2.09; Ag 2.87 1.66 -2.09"}, "saddle of the hop": {"energy_over_the_lowest_site_eV": 0.042, "place": "a bridge", "nearest_neighbours_A": "2 Ag at 2.66, 1 Ag at 3.15, 1 Ag at 3.19", "height_over_the_clean_slab's_outermost_atom_A": 2.1, "most_displaced_atom_of_the_slab": "Ag, by 0.12 Å", "adatom's_Bader_charge_e": 0.47, "adatom's_Hirshfeld_moment_muB": 4.81, "cell's_moment_muB": 5.13, "change_in_the_work_function_eV": -0.58, "adatom's_rough_share_of_the_motion_along_the_path": 0.99, "atoms_around_the_adatom_A": "Cr 0.00 0.00 0.00; Ag -0.78 1.30 -2.19; Ag 0.74 -1.33 -2.19; Ag 2.09 1.21 -2.03; Ag -2.13 -1.23 -2.03; Ag 3.59 -1.27 -2.10; Ag 0.70 3.74 -2.10; Ag -3.63 1.24 -2.10; Ag -0.75 -3.77 -2.10"}, "other site 1": {"energy_over_the_lowest_site_eV": 0.007, "place": "an hcp hollow (above an atom of the second layer)", "nearest_neighbours_A": "3 Ag at 2.73", "height_over_the_clean_slab's_outermost_atom_A": 2.11, "most_displaced_atom_of_the_slab": "Ag, by 0.04 Å", "adatom's_Bader_charge_e": 0.48, "adatom's_Hirshfeld_moment_muB": 4.8, "cell's_moment_muB": 5.13, "change_in_the_work_function_eV": -0.59, "atoms_around_the_adatom_A": "Cr 0.00 0.00 0.00; Ag 0.00 -1.70 -2.14; Ag -1.47 0.85 -2.14; Ag 1.47 0.85 -2.14; Ag -2.87 -1.66 -2.09; Ag 2.87 -1.66 -2.09; Ag 0.00 3.32 -2.09"}}, "clean_surface": {"work_function_eV": {"r²SCAN+rVV10": 4.53, "PBEsol": 4.61, "RPBE": 4.25}, "top_layer's_d_band_centre_from_the_Fermi_level_eV": {"r²SCAN+rVV10": {"Ag": -4.45}}}, "free_atom": {"moment_muB": {"r²SCAN+rVV10": 6.0, "PBEsol": 6.0, "RPBE": 6.0}}, "run_times": ["r²SCAN+rVV10 relaxation of a bulk metal in the DFT code (1 atoms): 8 s on 8 vCPUs (AMD EPYC).", "r²SCAN+rVV10 relaxation of a clean slab (64 atoms): 305 s on 16 vCPUs (AMD EPYC).", "search for sites and paths on the learned potential PET-OMat-S v1.0.0 (65 atoms): 149 s on 8 vCPUs (AMD EPYC).", "r²SCAN+rVV10 single points that steer the search in the DFT code, 3 runs (65 atoms): 280 to 350 s each on 16 vCPUs (AMD EPYC 9755, Intel Xeon).", "search for sites and paths on the learned potential PET-OMat-S v1.0.0, corrected to the DFT points so far, 2 runs (65 atoms): 169 to 259 s each on 8 vCPUs (AMD EPYC, Intel Xeon).", "r²SCAN+rVV10 points that settle a minimum, and its search for lower states, in the DFT code, 2 runs (65 atoms): 826 to 948 s each on 16 vCPUs (AMD EPYC, Intel Xeon).", "r²SCAN+rVV10 points that settle a saddle, and its search for lower states, in the DFT code (65 atoms): 687 s on 16 vCPUs (Intel Xeon).", "r²SCAN+rVV10 single point of a clean slab, with the search for lower states, in the DFT code (64 atoms): 326 s on 16 vCPUs (AMD EPYC).", "r²SCAN+rVV10 states of a free atom in the DFT code (1 atoms): 31 s on 8 vCPUs (AMD EPYC).", "r²SCAN+rVV10 single points for the adatom's vibrations in the DFT code, 2 runs (65 atoms): 494 to 1,498 s each on 16 vCPUs (AMD EPYC, Intel Xeon).", "PBEsol relaxation of a bulk metal in the DFT code (1 atoms): 8 s on 8 vCPUs (AMD EPYC).", "PBEsol relaxation of a clean slab, 2 runs (64 atoms): 17 to 150 s each on 16 vCPUs (AMD EPYC).", "PBEsol single point of a clean slab, with the search for lower states, in the DFT code (64 atoms): 175 s on 16 vCPUs (AMD EPYC).", "PBEsol states of a free atom in the DFT code (1 atoms): 10 s on 8 vCPUs (AMD EPYC).", "PBEsol points that settle a minimum, and its search for lower states, in the DFT code, 2 runs (65 atoms): 192 to 195 s each on 16 vCPUs (AMD EPYC).", "PBEsol points that settle a saddle, and its search for lower states, in the DFT code (65 atoms): 676 s on 16 vCPUs (Intel Xeon).", "RPBE relaxation of a bulk metal in the DFT code (1 atoms): 8 s on 8 vCPUs (AMD EPYC).", "RPBE relaxation of a clean slab, 2 runs (64 atoms): 17 to 169 s each on 16 vCPUs (AMD EPYC).", "RPBE single point of a clean slab, with the search for lower states, in the DFT code (64 atoms): 179 s on 16 vCPUs (AMD EPYC).", "RPBE states of a free atom in the DFT code (1 atoms): 10 s on 8 vCPUs (AMD EPYC).", "RPBE points that settle a minimum, and its search for lower states, in the DFT code, 2 runs (65 atoms): 244 to 269 s each on 16 vCPUs (AMD EPYC, Intel Xeon).", "RPBE points that settle a saddle, and its search for lower states, in the DFT code (65 atoms): 384 s on 16 vCPUs (AMD EPYC)."]}